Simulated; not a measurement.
{"formula": "Zn2Si2AsP3", "space_group": "C2", "property": "point defect", "of": {"defect": "O on As's site"}, "method": {"name": "r²SCAN supercell at one k-point, searched from several starting structures in PBEsol, corrected for its size, and set against HSE06's band edges", "program": "VASP 6.6.1, with our DFT code for the band edges and the permittivity, and pydefect 0.10.1 for the correction", "known_error": "Twenty donors' levels were 0.15 eV from measured ones on average, but the seven deeper than 0.1 eV were 0.4 off and the worst 1.4; formation energies were 0.5 eV off for Schottky and Frenkel pairs, nearly all in halides, and a like calculation of neutral oxygen vacancies was 0.8 eV off."}, "notes": ["Charges from +1 to −1 were calculated, in a supercell of 48 atoms whose images lie 10.1 Å apart. There, at one k-point, VASP relaxed nine defect structures with PBEsol, and then, with r²SCAN, the best at each charge that the defect held. A relaxation stops, often at its first step in the second functional, once it is predicted to gain under 4 meV more in the first or 8 meV in the second, and that gain is counted. One that runs out of steps may have up to 50 meV left. The size correction (after Kumagai and Oba) uses a static permittivity of 11.5 to 11.6 by axis.", "O₂ is taken as no richer than at 1000 K and 1 bar, and all else is at 0 K.", "Only the nearest neighbours are listed, so longer bonds may be left out.", "The remaining notes are on the crystal's structure and ground state.", "The gap in r²SCAN is typically 20 to 30% too narrow, by our tests."], "caution": "Some of these results are doubtful; see the notes after them.", "structure": {"cell": {"a": 11.867, "b": 5.424, "c": 5.443, "beta": 116.99}, "sites": [["Zn", "4c", 0.1287, 0, 0.8704], ["Si", "4c", 0.1269, 0.5136, 0.3824], ["As", "2a", 0, 0.2698, 0], ["P", "2b", 0, 0.7427, 0.5], ["P", "4c", 0.2499, 0.7595, 0.268]], "relaxed_in": "r²SCAN", "starting_structure": "a calculated one from the Materials Project"}, "values": {"host_band_gap_eV": 1.9, "stable_charges": [1, -1], "transition_levels": [{"charges": "+1/-1", "above_valence_band_eV": 1.47, "below_conduction_band_eV": 0.43}], "formation_energy_with_fermi_level_at_valence_band_top_eV": {"+1": 1.13, "0": 2.77, "-1": 4.07}, "formation_energy_with_fermi_level_in_mid_gap_eV": 2.08, "growth_for_these_energies": {"favours_the_defect": "most", "chemical_potentials_from_elements_at_0_K_eV": {"O": -4.53, "As": -0.55}, "in_equilibrium_with": ["elemental Zn", "solid ZnSiP₂ from the Materials Project", "solid SiO₂ from the Materials Project"]}, "capture_of_a_carrier": {"charge_before": -1, "captures": "hole", "zero_phonon_line_eV": 1.3, "relaxation_energy_eV": 0.69, "mean_phonon_energy_meV": 24, "huang_rhys_factor": 29.0, "classical_barrier_to_nonradiative_capture_eV": 0.13, "emission_peak_if_radiative_eV": 0.61, "emission_width_at_300_K_eV": 0.46}}, "ground_state": {"method": "r²SCAN", "program": "our DFT code", "energy_above_hull_meV_per_atom": 4, "magnetic_order": "none"}, "notes_on_the_results": {"notes": ["Aligned by the mean electrostatic potential, HSE06's valence-band top lies 0.30 eV below r²SCAN's, and its conduction-band bottom 0.10 eV above r²SCAN's, whose gap is 1.50 eV with the supercell's settings. Unless it is said below, a deep level stays put while those edges move, so its depth changes by that edge's shift.", "The level (+1/−1) takes more than one electron at once (negative U), and there the charge 0 lies 0.17 eV higher.", "At a charge of +1, it has 2 Si at 1.71 Å, where As had 2 Si at 2.35 Å and 2 Zn at 2.44 Å, and lies 0.8 Å off the site. At a charge of −1, it has 1 Si at 1.64 Å and 2 Zn at 2.06 to 2.20 Å, where As had 2 Si at 2.35 Å and 2 Zn at 2.44 Å, and lies 0.9 Å off the site.", "These energies put the crystal 4 meV per atom above its competing phases, which is within the functional's error, so the chemical potentials are those at which those phases coexist.", "At a charge of −1 the defect can capture a hole from the valence-band top, which frees 1.30 eV. The atoms then move, by 5.2 amu^½ Å in mass-weighted distance, and give 0.69 eV to phonons, so the emission peaks at 0.61 eV. Of that relaxation, 0.03 eV is the correction for the cell's size, mostly for the ions' polarisation beyond it. The motion and its forces are only those within the cell. By the forces that set off that motion, the phonons' mean energy is 24 meV, and so the Huang–Rhys factor is 29. That makes the band 0.30 eV wide at half its height in the cold, and 0.46 eV at 300 K. The two states' parabolas cross 0.13 eV up, which is the classical barrier to capture without light. Any error in HSE06's gap passes into these energies. This capture is at the level (0/−1), 1.30 eV above the valence-band top and 0.60 eV below the conduction-band bottom. That isn't among the levels above, since the state at a charge of 0 misses being stable by 0.17 eV where it comes nearest. In that state, with one unpaired electron and 51% of the atoms' spin on one Si, it has 1 Si at 1.67 Å and 2 Zn at 2.14 to 2.19 Å, where As had 2 Si at 2.35 Å and 2 Zn at 2.44 Å, and lies 0.6 Å off the site. Stiff modes rule the phonons' mean energy, so the Huang–Rhys factor is a lower bound. In our tests in GaN, this method's emission peaks were 0.15 to 0.9 eV too low.", "These further numbers aren't settled. At a charge of 0 the search for a trapped electron found one that is bound by 0.11 eV, but only 22% of it lies on its leading atom. The distortion that traps the electron costs 0.59 eV, so that its light would peak at 1.20 eV."]}, "run_times": {"this_property": ["Our DFT code, r²SCAN single point (8 atoms, 60 k-points): 5 s on 4 vCPUs (Intel Xeon).", "Our DFT code, HSE06 single point with band energies (8 atoms, 5×5×5 k-mesh, bands at 3 k-points): 59 s on 16 vCPUs (Intel Xeon).", "Our DFT code, r²SCAN single point with band energies (8 atoms, 128 k-points, bands at 4 k-points): 8 s on 4 vCPUs (Intel Xeon).", "Our DFT code, r²SCAN DFPT Γ-point phonons, permittivity and Born charges with their ground state (8 atoms, 128 k-points, 320-point k-mesh for the field's response in a reduced basis): 3.0 min on 16 vCPUs (Intel Xeon).", "pydefect, finite-size charge corrections, 12 runs: 2 to 3 s each on 4 vCPUs, summing to 25 s.", "Its runs, timed or not, include those on the perfect crystal, and any on an element, but not those behind its hull of competing phases."]}}